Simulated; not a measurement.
{"formula": "SrMgSn", "space_group": "P4/nmm", "property": "plasma frequency and Fermi velocity", "method": {"name": "r²SCAN", "program": "The DFT code and BoltzTraP2 26.3.1", "known_error": "In our tests on 28 metals, its plasma frequencies missed the measured ones by 13% in the median and were mostly too high, most of all in the magnets Fe and FeSn, at 1.7 and 2.6 times the measured."}, "notes": ["BoltzTraP2 interpolated the bands from 1785 irreducible k-points. The sums over the Fermi surface are at 300 K, without spin–orbit coupling. The plasma frequency is Drude's, unscreened. All electrons are taken to have one mean free path λ, which isn't calculated. Correlations that make electrons heavier are left out."], "caution": "Some of these results are doubtful; see the notes after them.", "structure": {"origin_choice": 2, "cell": {"a": 4.785, "c": 7.931}, "sites": [["Sr", "2c", 0.25, 0.25, 0.3358], ["Mg", "2a", 0.75, 0.25, 0], ["Sn", "2c", 0.25, 0.25, 0.7747]], "relaxed_in": "r²SCAN", "starting_structure": "a calculated one from the Alexandria database"}, "values": {"plasma_frequency_eV": 0.61, "rms_fermi_velocity_1e5_m_per_s": 3.29, "resistivity_times_mean_free_path_1e-16_ohm_m2": 481, "lowest_plasma_frequency_eV": 0.25, "highest_plasma_frequency_eV": 0.73, "resistivity_times_mean_free_path_along_best_axis_1e-16_ohm_m2": 343, "resistivity_times_mean_free_path_along_worst_axis_1e-16_ohm_m2": null}, "ground_state": {"method": "r²SCAN", "program": "dft", "energy_above_hull_meV_per_atom": 0, "magnetic_order": "none"}, "notes_on_the_results": {"notes": ["The plasma frequency is 0.73 eV in the ab plane and 0.25 along c, with a root mean square of 0.61. On their own k-mesh, these sums have 0.040 states per eV and atom at the Fermi level.", "The resistivity times λ is 343 × 10⁻¹⁶ Ω m² in the ab plane and 2500 along c, with a harmonic mean of 481. A product of over 999 isn't given as a value, since it is only rough, and the k-mesh's noise can make it far too low.", "In this method it has few carriers, whose number rests on a slight overlap of the bands, so these figures are only rough.", "The remaining notes are on the crystal's structure and ground state.", "The ground state's bands, in r²SCAN, touch or overlap only slightly, and that functional can close a real gap."]}, "run_times": {"this_property": ["r²SCAN single point with band energies, 2 runs (6 atoms, 256 k-points): 12 s (bands at 50 k-points) and 12 s (bands at 126 k-points) on 4 vCPUs (AMD EPYC).", "r²SCAN single point with band energies, 7 runs (6 atoms, 256 k-points): from 8 s (bands at 320 k-points) to 22 s (bands at 1,785 k-points) on 16 vCPUs (AMD EPYC), summing to 75 s.", "BoltzTraP2, band interpolation and Boltzmann transport, 5 runs (6 atoms, 4 bands): from 3 s (50 irreducible k-points) to 23 s (1,785 irreducible k-points) on 4 vCPUs (AMD EPYC), summing to 37 s.", "Together these used 24 vCPU-minutes."]}}